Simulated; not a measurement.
{"formula": "Sr2WO5", "space_group": "Pnma", "property": "elastic stiffness", "method": {"name": "r²SCAN, from the stresses under strains of about 1% with the atoms relaxed, at 0 K", "program": "dft", "known_error": "In our tests of r²SCAN on semiconductors and insulators without moments, the bulk modulus was typically 6% from the measured one (167 crystals), and the shear modulus 4%, mostly too high (57)."}, "notes": ["The constants are the independent ones, in Voigt's notation, with x along a and y in the plane of a and b.", "The first three moduli are a polycrystal's, as Hill's means of Reuss's and Voigt's bounds, and they give the sound speeds and the Debye temperature. The hydrostatic bulk modulus is a single crystal's, in the limit of zero pressure. The minimum conductivity is Cahill's estimate of what vibrations alone would carry in the same solid fully disordered, at high temperature, and isn't the crystal's.", "An elastically stable crystal can still have unstable vibrations.", "The values leave out spin–orbit coupling.", "The remaining notes are on the crystal's structure and ground state.", "A real form can lie above another if it is made at high pressure or temperature. DFT can also misrank two forms, as r²SCAN puts rutile above anatase, and hcp Co above bcc.", "In a wide-gap oxide of Ti, V, Nb, Ta, Mo or W, the gap in r²SCAN is typically 0 to 15% below the measured edge of absorption, by our tests."], "structure": {"cell": {"a": 7.209, "b": 5.548, "c": 10.945}, "sites": [["Sr", "4c", 0.0211, 0.25, 0.2166], ["Sr", "4c", 0.3172, 0.25, 0.9149], ["W", "4c", 0.3124, 0.25, 0.5644], ["O", "4a", 0, 0, 0], ["O", "4c", 0.2271, 0.25, 0.3955], ["O", "4c", 0.4594, 0.25, 0.7042], ["O", "8d", 0.1604, 0.0021, 0.61]], "relaxed_in": "r²SCAN", "starting_structure": "a calculated one from the Materials Project"}, "values": {"bulk_modulus_GPa": 103, "shear_modulus_GPa": 57.8, "young_modulus_GPa": 146, "poisson_ratio": 0.26, "elastically_stable": true, "elastic_constants_GPa": {"C11": 148, "C12": 53.9, "C13": 66.0, "C22": 207, "C23": 74.6, "C33": 199, "C44": 60.5, "C55": 66.1, "C66": 46.2}, "density_g_per_cm3": 6.66, "hydrostatic_bulk_modulus_GPa": 102, "bulk_modulus_bounds_GPa": [102, 105], "shear_modulus_bounds_GPa": [57.1, 58.6], "universal_anisotropy_index": 0.16, "bulk_over_shear_modulus": 1.78, "young_moduli_along_x_y_z_GPa": [121, 173, 156], "linear_compressibilities_along_x_y_z_per_TPa": [4.67, 2.73, 2.45], "longitudinal_sound_speed_km_per_s": 5.2, "transverse_sound_speed_km_per_s": 2.95, "mean_sound_speed_km_per_s": 3.28, "debye_temperature_K": 408, "minimum_lattice_thermal_conductivity_W_per_m_K": 1.1}, "ground_state": {"method": "r²SCAN", "program": "dft", "energy_above_hull_meV_per_atom": 13, "magnetic_order": "none"}, "notes_on_the_results": {"notes": ["The remaining notes are on the crystal's structure and ground state.", "The crystal lies 13 meV per atom above another structure of this formula, one from our own calculations in space group C2/m."]}, "run_times": {"this_property": ["r²SCAN relaxation in a fixed cell for the elastic constants, 7 runs (32 atoms, 48 k-points): from 42 s (3 steps) to 3.8 min (7 steps) on 16 vCPUs, summing to 14 min."]}}